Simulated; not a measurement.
{"defect": "Si in place of Al", "place": "3.6 Å into the amorphous Al₂O₃ from interface 2, the lower (001) face of Si under Al₂O₃", "stack": "Al₂O₃ on Si(001)", "series": ["Si on the Al site of amorphous Al₂O₃ in a stack of Al₂O₃ on Si(001), by its depth at interface 2, the lower (001) face of Si under Al₂O₃"], "model": "The clean cell has 255 atoms and is 10.9 × 10.9 Å in the plane. It repeats 17 Å of Si and 15 Å of amorphous Al₂O₃, with no vacuum. The cell is a periodic stack of 17 Å of Si(001), at its own r²SCAN lattice in the plane, and 15 Å of amorphous Al₂O₃, of about 3.2 g/cm³. The channel's two faces have 24 Si–O and 4 Si–H bonds, and 2 Si–Si between their own atoms. The film has just enough oxygen to close every shell. The learned potentials NEP89 and PET-MAD melted the film and cooled it over about 110 ps, with restraints that kept the faces' chosen bonds, the layers and a small dipole, and kept it from crystallising. It was chosen from several such quenches for a clean gap and a weak field in the channel, in r²SCAN. r²SCAN made and undid 12 defects in it, to let it settle, and relaxed its atoms and its period. A real interface has many local structures, and this is only one model. The disorder of so small a cell leaves a built-in field of about 0.7 V/nm in the film, in HSE06, which shifts its levels with depth.", "method": "Plane-wave PAW DFT in our DFT code, with waves that fade out about a cutoff of 510 eV and end at 561, the one k-point (¼, ¼, ¼) and 0.01 eV of Gaussian smearing. The meta-GGA r²SCAN and the screened hybrid HSE06 each relaxed all the atoms, at a fixed lattice. The learned potential PET-MAD, which knows no charge, relaxed 48 starts near this site and proposed 10 forms. Rough neutral single points, and then the relaxed states' orbitals, suggested which charges could be stable with the Fermi level between about -1.6 and 2.3 eV on HSE06's scale below. No charge past ±4 was tried, nor past ±2 in a cell that differs from the clean one only by an O atom or an added H. r²SCAN relaxed the likeliest forms, and some that were built by rule, with the charge +1 or 0. In each charge that it held, it also relaxed any new form among the lowest two that another learned potential found from those forms and 32 or more distortions. That search had two rounds, whose starts and forms are counted together, repeats included. The second had more and other distortions, and handed up to twice as many forms to r²SCAN. HSE06 relaxed the lowest of them and further starts, with the charge +1 or 0. Each charge's lowest state was then solved again, in every functional, with a free spin and a search for lower electronic states. A charge counts only if it stays at the defect. Its periodic images are removed by this study's own solution of Komsa and Pasquarello's model, with a Gaussian charge and a fitted dipole between layers of calculated permittivity, lined up at the far atoms. As a check, HSE06 relaxed each state again in a cell of twice the area, without that search. A layer's band edges are calculated apart, in the same functional on a k-mesh, and lined up by the potential at its inner atoms. They are the bulk material's, and lack a thin layer's confinement, though a monolayer's are those of the lone sheet. A crystal's have r²SCAN's shift from spin–orbit coupling, which nothing else has, and a glass's lie in the tails of its bands. No energy has vibrations or temperature.", "known_errors": "Against 10 measured levels of dangling bonds at Si and SiC under SiO₂, HSE06 was 0.58 eV off on average (28% of the gap). That failed our check, as it did no better between like cases than predicting no change. On Si its +1/0 levels were on average 0.31 eV too low (28%), and its 0/−1 levels 0.13 eV too high (12%). On SiC those of a C adatom over a second-layer C, which may not be the measured centre, were 2.01 eV too high (62%). Against 46 measured levels of main-group defects in bulk crystals, placed in the middle of such stacks' channels, HSE06 gave a value for 43, and was 0.13 eV off on average (7% of the gap). That missed our marks, but beat predicting no change between like cases. Against 24 measured levels of transition metals placed likewise, HSE06 was 0.18 eV off on average (13% of the gap). That passed our check. Against 9 measured levels in insulators, which are less surely assigned, HSE06 gave a value for 7, and was 0.54 eV off on average (8% of the insulator's calculated gap), mostly too low. That missed our marks, but beat predicting no change between like cases. Against 36 measured valence offsets at insulators, HSE06 was 0.73 eV off on average (36% of their size), mostly too low. That missed our marks, but beat predicting no change between like cases. HSE06's isotropic hyperfine couplings were a median of 22% from 9 measured ones. That missed our marks, but beat predicting no change between like cases. This stack's HSE06 barrier for holes from Si into amorphous Al₂O₃, as a mean over its interfaces, is 0.44 eV (14%) under the median of 4 laboratories' measurements, which span 0.8 eV. This stack's HSE06 barrier for electrons from the valence edge of Si into amorphous Al₂O₃, as a mean over its interfaces, is 0.74 eV (22%) under the median of 2 laboratories' measurements. A 4×4 k-mesh moved r²SCAN's formation energies of seven defects by up to 0.03 eV (about 1%) in a stack on Si that is 12 Å wide, and a Si vacancy's by 0.18 eV (about 5%) in one of 11 Å. The search for forms had one round unless the method says two, and it can miss a lower one, above all in a glass. After one round, a harder search put some charge over 0.1 eV lower in r²SCAN in 18 of 70 random defects, by 0.55 eV on average (19% of those formation energies) and up to 1.3. After two, a third round did so in 8 of 50 others, by 0.47 eV on average (23% of those formation energies) and up to 1.0. A state with fewer than two unpaired electrons had our DFT code's light search for lower electronic states, and its standard one lowered none of 180 such states. In 139 defects, VASP's r²SCAN levels on the same structures differed by 0.02 eV on average (0.8% of the first layer's HSE06 gap).", "notes": ["In HSE06 these atoms have left their sites in the clean stack, by up to 2.9 Å: in charge +1, Al151. The energies and levels of such a charge include that rearrangement.", "None of the other charges that were tried gave HSE06 a deep level in that range. This cell can't show a shallow level.", "The defect may have further levels in its own layer's wider gap, since a charge whose orbital lies in the bands of Si can't be kept on it here."], "conventions": "Edges, levels and orbitals count from each functional's own valence edge of Si, where that layer comes nearest to the defect. A formation energy has the Fermi level there, and exchanges atoms with Si and fcc Al. A solid element has its r²SCAN structure, a dense k-mesh, and no spin unless it's Cr, Mn, Fe, Co or Ni. A hybrid's energy for a metal is a doubtful zero, as the program often warned there of an unstable state, and its search lowered Co and Ni by 0.1 to 0.3 eV an atom. Atoms keep their numbers in the clean stack. The near atoms' places count from the defect's centre, with z across the layers. Each is at its periodic image nearest that, so a bond may cross the cell's edge. An IAO charge is an atom's charge in our DFT code's intrinsic atomic orbitals.", "the_site_in_the_clean_stack_in_HSE06": {"atoms": [{"atom": "Al150", "bonds_angstrom": ["O 1.679", "O 1.733", "O 1.778", "O 1.816"], "bond_angles_degrees": [100.4, 100.7, 108.7, 111.7, 115.0, 120.4], "iao_charge": 1.35}]}, "band_edges_eV": {"HSE06": {"Si": {"valence": 0.0, "conduction": 1.13}, "amorphous Al₂O₃": {"valence": -3.14, "conduction": 2.3}}, "HISS": {"Si": {"valence": 0.0, "conduction": 1.41}, "amorphous Al₂O₃": {"valence": -3.59, "conduction": 2.92}}, "TASK": {"Si": {"valence": 0.0, "conduction": 1.0}, "amorphous Al₂O₃": {"valence": -2.82, "conduction": 3.3}}, "r²SCAN": {"Si": {"valence": 0.0, "conduction": 0.76}, "amorphous Al₂O₃": {"valence": -2.53, "conduction": 1.84}}, "G₀W₀ from HSE06, in the bulk crystal, on HSE06's scale, with no like correction to the defect's levels": {"known_error": "G₀W₀'s edges aren't shown to be better than the hybrids'. It has no vertex terms or vibrations, its gap of Si is 1.41 eV, or 26% over the 1.12 measured at room temperature, and a start from r²SCAN made seven crystals' gaps 6 to 15% narrower.", "Si": {"valence": -0.55, "conduction": 0.86}}}, "lowest held charges as the Fermi level rises through the gap of Si": {"HSE06": ["+1"], "HISS": ["+1"], "TASK": ["+1"], "r²SCAN": ["+1"]}, "charge_states": [{"charge": "+1", "formation_energy_eV": {"HSE06": -0.57, "HISS": -0.75, "r²SCAN": -0.24}, "in_HSE06": {"net_spin_moment_mu_B": 0, "atoms": [{"atom": "Si256", "bonds_angstrom": {"O223": 1.582, "O203": 1.589, "O184": 1.669, "O211": 1.69}, "bond_angles_degrees": [99.6, 106.4, 107.1, 108.4, 117.5, 118.1], "iao_charge": 1.79}, {"atom": "O128", "bonds_angstrom": {"Al241": 1.755, "Al151": 1.862, "Al250": 1.882}, "bond_angles_degrees": [98.3, 120.3, 128.2], "iao_charge": -0.89, "iao_charge_in_the_clean_stack": -0.91}, {"atom": "Al162", "bonds_angstrom": {"O198": 1.74, "O228": 1.818, "O227": 1.825, "O152": 1.827}, "bond_angles_degrees": [89.8, 92.1, 104.2, 107.5, 131.3, 136.3], "iao_charge": 1.35, "iao_charge_in_the_clean_stack": 1.32}, {"atom": "Al132", "bonds_angstrom": {"O164": 1.835, "O236": 1.837, "O198": 1.868, "O178": 1.903, "O186": 1.924}, "iao_charge": 1.31, "iao_charge_in_the_clean_stack": 1.29}, {"atom": "O201", "bonds_angstrom": {"Al254": 1.788, "Al148": 1.926, "Al250": 2.183}, "bond_angles_degrees": [96.3, 116.6, 146.9], "iao_charge": -0.87, "iao_charge_in_the_clean_stack": -0.88}, {"atom": "Al145", "bonds_angstrom": {"O152": 1.737, "O176": 1.74, "O147": 1.783, "O207": 1.788}, "bond_angles_degrees": [87.8, 104.4, 104.9, 115.7, 117.5, 124.1], "iao_charge": 1.37, "iao_charge_in_the_clean_stack": 1.4}, {"atom": "O217", "bonds_angstrom": {"Al160": 1.755, "Al172": 1.794, "Al151": 1.923}, "bond_angles_degrees": [93.1, 114.6, 137.8], "iao_charge": -0.93, "iao_charge_in_the_clean_stack": -0.9}, {"atom": "Al151", "bonds_angstrom": {"O135": 1.829, "O190": 1.836, "O176": 1.857, "O128": 1.862, "O217": 1.923}, "iao_charge": 1.32, "iao_charge_in_the_clean_stack": 1.38}], "new_bonds_angstrom": {"O116–Al253": 1.89, "O128–Al151": 1.86, "O135–Al151": 1.83, "Al145–O207": 1.79, "Al151–O217": 1.92, "O184–Si256": 1.67, "O201–Al250": 2.18, "O203–Si256": 1.59, "O211–Si256": 1.69, "O223–Si256": 1.58}, "broken_bonds_angstrom": {"O128–Al162": 2.92, "Al132–O201": 2.56, "Al145–O217": 2.9, "Al151–O207": 4.08, "Al151–O223": 4.75, "O152–Al253": 3.18, "O227–Al253": 3.28}, "largest_move_of_a_host_atom_angstrom": {"within 5 Å": 2.91, "beyond": 0.75}, "included_correction_for_periodic_images_eV": -0.01, "near_atoms_angstrom": {"Si256": [0.0, 0.0, 0.0], "O223": [-0.81, 1.3, -0.4], "O203": [0.97, 0.37, 1.21], "O184": [-1.11, -1.22, 0.23], "O211": [0.97, -0.72, -1.19], "Al181": [0.6, -2.54, -1.41], "Al218": [-2.37, 1.44, -1.12], "O247": [0.85, -2.89, 0.42], "Al163": [1.8, 1.78, 1.71], "Al255": [-0.8, -2.73, 1.27], "Al244": [2.35, -0.09, -2.15], "Al136": [-3.0, -1.64, -0.25], "O129": [-2.0, 0.67, -2.73], "O121": [-0.25, -2.11, 2.8], "O190": [2.48, 1.63, -1.91], "O246": [-3.45, 0.02, -0.75], "H126": [-2.28, 0.42, 2.71], "O176": [2.53, 2.79, 0.43], "Al254": [-1.19, 2.07, -3.51], "O227": [2.13, -3.29, -1.87], "O207": [0.28, 4.39, 0.04], "O201": [0.52, 2.19, -4.02], "Al151": [3.76, 2.5, -0.92], "Al145": [2.06, 4.44, 0.14], "Al250": [2.55, 2.77, -3.47], "O135": [4.96, 1.25, -0.32], "Al160": [-4.96, 2.48, 0.64], "O198": [1.54, 4.63, -3.2], "O128": [4.01, 3.46, -2.5], "O147": [1.88, -5.39, 1.57], "Al148": [0.24, 1.63, -5.84], "Al162": [2.48, -4.94, -2.56], "O217": [4.88, 3.74, 0.03], "O152": [3.08, 5.33, -0.95], "O228": [3.36, -4.17, -3.95], "O178": [2.65, 3.52, -5.11], "Al132": [1.02, 4.5, -4.99], "O164": [0.16, 3.45, -6.21], "O236": [-0.3, -5.11, -5.0], "Al241": [-5.37, 3.83, -3.31], "Al172": [5.04, 5.35, -0.76], "O186": [2.05, -5.21, -6.11]}}, "change of HSE06's formation energy in a cell of twice the area, eV": 0.02, "higher_forms_without_the_electronic_search": {"r²SCAN": [{"eV_higher": 0.81, "net_spin_moment_mu_B": 0, "new_bonds_angstrom": {"O184–Si256": 1.62, "O203–Si256": 1.58, "O211–Si256": 1.65, "O223–Si256": 1.69}}]}}], "to_add_to_HSE06's_formation_energies_eV": {"with Al from amorphous Al₂O₃ that is in equilibrium with the element O": -7.49}, "charges_tried_and_not_held": {"HSE06": {"0": "an electron lay in the stack's own empty states, wholly or in part"}, "r²SCAN": {"0": "an electron lay in the stack's own empty states, wholly or in part"}}, "agreement_of_the_functionals": {"formation_energies_of_one_sign": "1 of 1"}, "run_times": ["r²SCAN relaxation in our DFT code (255 atoms): 63 s on 16 vCPUs (AMD EPYC).", "search of the defect's forms with the learned potential PET-MAD, 2 runs (255 atoms): 311 to 469 s each on 16 vCPUs (AMD EPYC).", "r²SCAN single point with a search for lower states in our DFT code (255 atoms): 123 s on 16 vCPUs (AMD EPYC).", "r²SCAN rough single points on the proposed forms in our DFT code, 2 runs (255 atoms): 31 to 120 s each on 16 vCPUs (AMD EPYC 9755, Intel Xeon 6975P-C).", "r²SCAN relaxation in our DFT code, 10 runs (255 atoms): 10 to 19 s each on one H100.", "relaxations with a learned potential, and not DFT, 2 runs (255 atoms): 9 to 17 s each on one shared H100.", "r²SCAN single point with a search for lower states in our DFT code (255 atoms): 11 s on one H100.", "HSE06 relaxation in our DFT code (255 atoms): 289 s on 16 vCPUs (AMD EPYC).", "HSE06 single point with a search for lower states in our DFT code (255 atoms): 433 s on 32 vCPUs (AMD EPYC).", "HSE06 relaxation in our DFT code, 3 runs (255 to 510 atoms): 15 to 36 s each on one H100.", "HSE06 single point with a search for lower states in our DFT code (255 atoms): 32 s on one H100.", "HISS single point with a search for lower states in our DFT code (255 atoms): 47 s on one H100.", "HISS single point with a search for lower states in our DFT code (255 atoms): 512 s on 32 vCPUs (AMD EPYC).", "TASK single point with a search for lower states in our DFT code (255 atoms): 11 s on one H100.", "TASK single point with a search for lower states in our DFT code (255 atoms): 87 s on 16 vCPUs (AMD EPYC).", "HSE06 relaxation in our DFT code (510 atoms): 31 s on one H200."]}